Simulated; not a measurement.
{"material": "amorphous Al₄₅Y₃₇Si₁₈ oxynitride with 31% N", "family": "silicate glasses and oxynitrides", "design": {"base": "Al", "second": "Si", "second_percent": 18, "third": "Y", "third_percent": 37, "fourth": null, "fourth_percent": 0, "nitrogen": 31}, "nominal_atomic_percent": {"Al": 18.93, "N": 17.96, "O": 39.97, "Si": 7.57, "Y": 15.57}, "method": "The learned potential PET-MAD-S 1.6 cooled 6 melts of about 97 atoms (starting temperature 3600 to 4200 K) at 78 to 92 K/ps, with its pressure corrected to DFT's, to 45% of their starting temperature, and then to 300 K in a few ps. r²SCAN+rVV10 then relaxed each glass's atoms and volume at 0 K. Springs kept the hot anions from pairing. So fast a quench leaves more disorder than a real glass has, and the composition may really crystallise or unmix. VASP then calculated the cells in r²SCAN+rVV10 at one k-point, without spin. A cell counts as relaxed if no force is over 0.15 eV/Å. A learned potential proposes how the ions follow a strain or a field, and directions in which it slides are pinned. That can leave one cell's modulus a fifth too high. The moduli are Voigt's averages, an upper bound. Neighbours are counted within 1.32 times the cation's usual distance to its three nearest anions, and their means are over the cations. The mean bond length averages each kind of bond's median. The formation energy is from the elements' crystals and molecules, whose runs had their own cutoff and k-meshes, with no correction. The electrons' responses are plain r²SCAN's. The spectrum is of independent electrons on a finer mesh, with the empty bands raised by HSE06's shift. Tauc's line is fitted where α is 30,000 to 200,000 per cm, and no gap is given where it ends well below the cells' lowest transitions. The index is at 633 nm, from ε∞ in a finite field, with that spectrum's dispersion.", "check_against_measurements": {"summary": "Against measurements on dense films and bulk glasses of oxides and oxynitrides, this method's mean error, and its root-mean-square error in a change, were: density 1% low and 5% (45 cases); Young's modulus 18% low and 21% (29 cases); index 1% high and 3% (34 cases); dielectric constant κ 3% low and 37% (76 cases); Tauc gap 13% low and 23% (31 cases, and 1 with no value). Over amorphous materials of all sorts, they were 1% high and 2% for 50 bond lengths, and 1% high and 13% for 53 coordination numbers. No formation energy or thermal conductivity was compared.", "properties": {"density": {"bar": "met", "least_change_taken_as_resolved": "12%"}, "Young's modulus": {"bar": "missed, with an error in a change of 21% (23% among films), against a bar of 11% and 64% for predicting no change", "least_change_taken_as_resolved": "26%"}, "refractive index": {"bar": "missed, with an error in a change of 4.1% among films, against a bar of 3.5% and 19% for predicting no change", "least_change_taken_as_resolved": "7%"}, "dielectric constant κ": {"bar": "missed, with an error in a change of 37% (45% among films), against a bar of 15% and 90% for predicting no change", "least_change_taken_as_resolved": "57%"}, "Tauc gap": {"bar": "missed, with an error in a change of 23%, against a bar of 9% and 39% for predicting no change", "least_change_taken_as_resolved": "26%"}, "mean bond length": {"bar": "missed, with an error in a change of 2.7% among films, against a bar of 2% and 22% for predicting no change", "least_change_taken_as_resolved": "4%"}, "mean coordination number": {"bar": "missed, with an error in a change of 13% (15% among films), against a bar of 10% and 69% for predicting no change", "least_change_taken_as_resolved": "17%"}}}, "density_g_per_cm3": {"mean": 3.944, "standard_error": 0.044, "cells": 6}, "youngs_modulus_gpa": {"mean": 131.942, "standard_error": 6.421, "cells": 6}, "refractive_index": {"mean": 1.932, "standard_error": 0.007, "cells": 4}, "static_dielectric_constant": {"mean": 12.065, "standard_error": 0.165, "cells": 4}, "tauc_gap_ev": {"mean": 4.386, "standard_error": 0.114, "cells": 4}, "mean_coordination": {"mean": 4.889, "standard_error": 0.047, "cells": 6}, "mean_bond_length_angstrom": {"mean": 2.044, "standard_error": 0.005, "cells": 6}, "formation_energy_ev_per_atom": {"mean": -2.786, "standard_error": 0.008, "cells": 6}, "reuss_lower_bound_on_youngs_modulus_gpa": 114.671, "neighbours": {"Al": {"N": {"number": 1.518, "median_distance_angstrom": 1.861}, "O": {"number": 2.655, "median_distance_angstrom": 1.799}}, "N": {"Al": {"number": 1.606, "median_distance_angstrom": 1.861}, "Si": {"number": 0.837, "median_distance_angstrom": 1.715}, "Y": {"number": 1.433, "median_distance_angstrom": 2.398}}, "O": {"Al": {"number": 1.259, "median_distance_angstrom": 1.799}, "Si": {"number": 0.384, "median_distance_angstrom": 1.66}, "Y": {"number": 1.763, "median_distance_angstrom": 2.32}}, "Si": {"N": {"number": 1.977, "median_distance_angstrom": 1.715}, "O": {"number": 2.023, "median_distance_angstrom": 1.66}}, "Y": {"N": {"number": 1.656, "median_distance_angstrom": 2.398}, "O": {"number": 4.544, "median_distance_angstrom": 2.32}}}, "spectrum": {"note": "Near and below the gap it includes the defect states that so fast a quench leaves.", "photon_energy_ev": [3.4, 3.9, 4.4, 4.9, 5.4, 5.9, 6.4, 6.9, 7.4], "epsilon_2": [0.0, 0.001, 0.056, 0.189, 0.58, 1.066, 1.673, 2.211, 2.723]}, "notes_on_the_results": {"remarks": ["HSE06's highest filled and lowest empty levels at Γ, which may be a defect's, lie 3.90, 4.17, 3.95, 4.32 eV apart in the cells. It puts the six levels on each side of the gap 0.92 eV further apart, on average, than r²SCAN does.", "Tauc's line is fitted to the cells' mean r²SCAN spectrum of independent electrons, raised by that much, where α is 30,000 to 200,000 cm⁻¹. α first reaches 10,000 cm⁻¹ at 4.70 eV and 100,000 cm⁻¹ at 5.65 eV.", "The cells' own indices are 1.954, 1.928, 1.922, 1.922, and those cells' mean density is 3.936 g/cm³."]}, "run_times": ["melt and quench on the learned potential PET-MAD-S 1.6 (with VASP's single points, to correct its pressure), 6 runs (95 to 100 atoms): 6,523 to 12,096 s each on 4 vCPUs (AMD EPYC).", "r²SCAN+rVV10 relaxation in VASP, 6 runs (95 to 100 atoms): 328 to 1,063 s each on 16 vCPUs (AMD EPYC, Intel Xeon).", "r²SCAN response to a field in VASP, 4 runs (95 to 100 atoms): 814 to 2,170 s each on 16 vCPUs (AMD EPYC, Intel Xeon).", "r²SCAN+rVV10 force constants in VASP, 4 runs (95 to 100 atoms): 464 to 893 s each on 16 vCPUs (AMD EPYC).", "r²SCAN+rVV10 elastic constants in VASP, 6 runs (95 to 100 atoms): 725 to 1,142 s each on 16 vCPUs (AMD EPYC).", "HSE06 levels in VASP, 4 runs (95 to 100 atoms): 112 to 223 s each on 16 vCPUs (AMD EPYC, Intel Xeon).", "r²SCAN optical spectrum in VASP, 4 runs (95 to 100 atoms): 578 to 879 s each on 16 vCPUs (AMD EPYC, Intel Xeon)."]}